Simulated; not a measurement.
{"series": "Ions by the loss of H from MH(NH2), in the gas", "what_changes": "the central atom, M", "about": "These values are gathered from the members' own records, and the series may have further members that aren't given here. A pair of members is compared in the methods that have both. The methods disagree on it if two put it in opposite orders, each by more than any stated margin, and it's otherwise too close to tell if one is within that margin. Signs are counted likewise. A percentage is null where the mean size is within the margin. Agreement between methods doesn't show that they're right.", "quantities": [{"quantity": "the threshold at 0 K of dissociative attachment, with the electron on what is lost, in eV", "methods_and_checks": ["A threshold is the least energy that an electron has to bring for the parts at rest, with no barrier or resonance calculated, and a negative one means that the step gives out energy. Single points in PySCF, in a triple-zeta basis with diffuse functions (quadruple zeta for CCSD(T)), on ωB97X-D3(BJ) structures, with a shared spin–orbit shift and, unless the value is vertical, zero-point energy. A member may never have been made. Each ion has the lowest form that any start reached. Other isomers weren't searched for, and may lie lower. Thresholds of attachment aren't checked against measurements."], "members": [{"member": "e⁻ + MgH(NH2) → Mg(NH2) + H⁻", "ωB97M-V": 2.34, "PBE0-D3(BJ)": 2.22, "r²SCAN-D4": 2.17, "B2GP-PLYP-D3(BJ)": 2.37, "CCSD(T)": 2.27}, {"member": "e⁻ + ZnH(NH2) → Zn(NH2) + H⁻", "ωB97M-V": 2.76, "PBE0-D3(BJ)": 2.75, "r²SCAN-D4": 2.72, "B2GP-PLYP-D3(BJ)": 2.88, "CCSD(T)": 2.8}, {"member": "e⁻ + BH(NH2) → B(NH2) + H⁻", "ωB97M-V": 2.09, "PBE0-D3(BJ)": 2.56, "r²SCAN-D4": 2.6, "B2GP-PLYP-D3(BJ)": 2.51, "CCSD(T)": 2.16}, {"member": "e⁻ + AlH(NH2) → Al(NH2) + H⁻", "ωB97M-V": 0.84, "PBE0-D3(BJ)": 1.21, "r²SCAN-D4": 1.31, "B2GP-PLYP-D3(BJ)": 1.23, "CCSD(T)": 1.02}, {"member": "e⁻ + GaH(NH2) → Ga(NH2) + H⁻", "ωB97M-V": 0.48, "PBE0-D3(BJ)": 0.72, "r²SCAN-D4": 0.76, "B2GP-PLYP-D3(BJ)": 0.74, "CCSD(T)": 0.55}, {"member": "e⁻ + InH(NH2) → In(NH2) + H⁻", "ωB97M-V": 0.33, "PBE0-D3(BJ)": 0.47, "r²SCAN-D4": 0.5, "B2GP-PLYP-D3(BJ)": 0.41, "CCSD(T)": 0.29}, {"member": "e⁻ + SiH(NH2) → Si(NH2) + H⁻", "ωB97M-V": 2.48, "PBE0-D3(BJ)": 2.45, "r²SCAN-D4": 2.38, "B2GP-PLYP-D3(BJ)": 2.6, "CCSD(T)": 2.48}, {"member": "e⁻ + GeH(NH2) → Ge(NH2) + H⁻", "ωB97M-V": 2.16, "PBE0-D3(BJ)": 2.24, "r²SCAN-D4": 2.18, "B2GP-PLYP-D3(BJ)": 2.34, "CCSD(T)": 2.23}, {"member": "e⁻ + SnH(NH2) → Sn(NH2) + H⁻", "ωB97M-V": 1.94, "PBE0-D3(BJ)": 2.02, "r²SCAN-D4": 1.96, "B2GP-PLYP-D3(BJ)": 2.1, "CCSD(T)": 1.98}, {"member": "e⁻ + PH(NH2) → P(NH2) + H⁻", "note": "The methods disagree on the spin of P(NH2): the singlet is lower in ωB97M-V, by up to 0.10 eV. The relaxed P(NH2) is taken as the triplet in every method. PH(NH2) keeps 1 imaginary mode, of up to 79i cm⁻¹, which pushing the atoms that way didn't remove.", "ωB97M-V": 2.52, "PBE0-D3(BJ)": 2.57, "r²SCAN-D4": 2.49, "B2GP-PLYP-D3(BJ)": 2.64, "CCSD(T)": 2.49}, {"member": "e⁻ + AsH(NH2) → As(NH2) + H⁻", "note": "The singlet of As(NH2) lies too close to its triplet to be sure of its spin.", "ωB97M-V": 2.14, "PBE0-D3(BJ)": 2.25, "r²SCAN-D4": 2.21, "B2GP-PLYP-D3(BJ)": 2.3, "CCSD(T)": 2.15}, {"member": "e⁻ + SeH(NH2) → Se(NH2) + H⁻", "ωB97M-V": 2.01, "PBE0-D3(BJ)": 2.12, "r²SCAN-D4": 2.04, "B2GP-PLYP-D3(BJ)": 2.19, "CCSD(T)": 2.11}], "agreement": {"margin": 0.05, "all methods": {"on_each_member's_sign": {"agree": 12, "disagree": 0}, "on_each_pair's_order": {"agree": 55, "disagree": 4, "too_close_to_tell": 7}}, "PBE0-D3(BJ) against ωB97M-V": {"on_each_member's_sign": {"agree": 12, "disagree": 0}, "on_each_pair's_order": {"agree": 57, "disagree": 3, "too_close_to_tell": 6}, "mean_difference": 0.124, "mean_absolute_difference_as_percent_of_the_mean_size": 8.2, "mean_absolute_difference_in_changes_between_members_as_percent_of_their_mean_size": 21.0}, "r²SCAN-D4 against ωB97M-V": {"on_each_member's_sign": {"agree": 12, "disagree": 0}, "on_each_pair's_order": {"agree": 57, "disagree": 4, "too_close_to_tell": 5}, "mean_difference": 0.103, "mean_absolute_difference_as_percent_of_the_mean_size": 8.6, "mean_absolute_difference_in_changes_between_members_as_percent_of_their_mean_size": 27.1}, "B2GP-PLYP-D3(BJ) against ωB97M-V": {"on_each_member's_sign": {"agree": 12, "disagree": 0}, "on_each_pair's_order": {"agree": 60, "disagree": 2, "too_close_to_tell": 4}, "mean_difference": 0.185, "mean_absolute_difference_as_percent_of_the_mean_size": 10.0, "mean_absolute_difference_in_changes_between_members_as_percent_of_their_mean_size": 14.5}, "CCSD(T) against ωB97M-V": {"on_each_member's_sign": {"agree": 12, "disagree": 0}, "on_each_pair's_order": {"agree": 60, "disagree": 0, "too_close_to_tell": 6}, "mean_difference": 0.0367, "mean_absolute_difference_as_percent_of_the_mean_size": 3.3, "mean_absolute_difference_in_changes_between_members_as_percent_of_their_mean_size": 8.9}}}, {"quantity": "the threshold at 0 K of dissociative ionisation, in eV", "methods_and_checks": ["A threshold is the least energy that an electron has to bring for the parts at rest, with no barrier or resonance calculated, and a negative one means that the step gives out energy. Single points in PySCF, in a triple-zeta basis with diffuse functions (quadruple zeta for CCSD(T)), on ωB97X-D3(BJ) structures, with a shared spin–orbit shift and, unless the value is vertical, zero-point energy. A member may never have been made. Each ion has the lowest form that any start reached. Other isomers weren't searched for, and may lie lower. The check that follows covers only the members that are marked as within it. On 16 measured thresholds of dissociative ionisation (of halomethanes, three hydrides and three carbonyls), ωB97M-V is off by a mean of 0.25 eV (2.1%), which passes the limit of 3% that was set beforehand, as do its trends."], "members": [{"member": "e⁻ + MgH(NH2) → Mg(NH2)⁺ + H + 2 e⁻", "ωB97M-V": 10.09, "PBE0-D3(BJ)": 10.01, "r²SCAN-D4": 10.03, "B2GP-PLYP-D3(BJ)": 10.0, "CCSD(T)": 10.07}, {"member": "e⁻ + ZnH(NH2) → Zn(NH2)⁺ + H + 2 e⁻", "ωB97M-V": 11.49, "PBE0-D3(BJ)": 11.34, "r²SCAN-D4": 11.54, "B2GP-PLYP-D3(BJ)": 11.34, "CCSD(T)": 11.44}, {"member": "e⁻ + BH(NH2) → B(NH2)⁺ + H + 2 e⁻", "ωB97M-V": 11.89, "PBE0-D3(BJ)": 11.92, "r²SCAN-D4": 11.91, "B2GP-PLYP-D3(BJ)": 11.85, "CCSD(T)": 11.96}, {"member": "e⁻ + AlH(NH2) → Al(NH2)⁺ + H + 2 e⁻", "ωB97M-V": 10.09, "PBE0-D3(BJ)": 10.14, "r²SCAN-D4": 10.19, "B2GP-PLYP-D3(BJ)": 10.08, "CCSD(T)": 10.22}, {"member": "e⁻ + GaH(NH2) → Ga(NH2)⁺ + H + 2 e⁻", "ωB97M-V": 9.74, "PBE0-D3(BJ)": 9.74, "r²SCAN-D4": 9.97, "B2GP-PLYP-D3(BJ)": 9.76, "CCSD(T)": 9.87}, {"member": "e⁻ + InH(NH2) → In(NH2)⁺ + H + 2 e⁻", "ωB97M-V": 9.0, "PBE0-D3(BJ)": 8.87, "r²SCAN-D4": 9.04, "B2GP-PLYP-D3(BJ)": 8.78, "CCSD(T)": 8.94}, {"member": "e⁻ + SiH(NH2) → Si(NH2)⁺ + H + 2 e⁻", "ωB97M-V": 9.87, "PBE0-D3(BJ)": 10.0, "r²SCAN-D4": 10.08, "B2GP-PLYP-D3(BJ)": 9.9, "CCSD(T)": 10.03}, {"member": "e⁻ + GeH(NH2) → Ge(NH2)⁺ + H + 2 e⁻", "ωB97M-V": 9.68, "PBE0-D3(BJ)": 9.71, "r²SCAN-D4": 9.83, "B2GP-PLYP-D3(BJ)": 9.66, "CCSD(T)": 9.79}, {"member": "e⁻ + SnH(NH2) → Sn(NH2)⁺ + H + 2 e⁻", "ωB97M-V": 9.28, "PBE0-D3(BJ)": 9.23, "r²SCAN-D4": 9.34, "B2GP-PLYP-D3(BJ)": 9.17, "CCSD(T)": 9.31}, {"member": "e⁻ + PH(NH2) → P(NH2)⁺ + H + 2 e⁻", "note": "PH(NH2) keeps 1 imaginary mode, of up to 79i cm⁻¹, which pushing the atoms that way didn't remove.", "ωB97M-V": 10.64, "PBE0-D3(BJ)": 10.73, "r²SCAN-D4": 10.77, "B2GP-PLYP-D3(BJ)": 10.6, "CCSD(T)": 10.69}, {"member": "e⁻ + AsH(NH2) → As(NH2)⁺ + H + 2 e⁻", "ωB97M-V": 10.34, "PBE0-D3(BJ)": 10.39, "r²SCAN-D4": 10.47, "B2GP-PLYP-D3(BJ)": 10.27, "CCSD(T)": 10.37}, {"member": "e⁻ + SeH(NH2) → Se(NH2)⁺ + H + 2 e⁻", "note": "In ωB97M-V, Se(NH2)⁺ is a mixture of spins (⟨S²⟩ is 0.27, against 0.00 for a pure singlet), and no energy is corrected for that.", "ωB97M-V": 11.31, "PBE0-D3(BJ)": 11.3, "r²SCAN-D4": 11.32, "B2GP-PLYP-D3(BJ)": 11.25, "CCSD(T)": 11.31}], "agreement": {"margin": 0.05, "all methods": {"on_each_member's_sign": {"agree": 12, "disagree": 0}, "on_each_pair's_order": {"agree": 62, "disagree": 0, "too_close_to_tell": 4}}, "PBE0-D3(BJ) against ωB97M-V": {"on_each_member's_sign": {"agree": 12, "disagree": 0}, "on_each_pair's_order": {"agree": 62, "disagree": 0, "too_close_to_tell": 4}, "mean_difference": -0.00333, "mean_absolute_difference_as_percent_of_the_mean_size": 0.6, "mean_absolute_difference_in_changes_between_members_as_percent_of_their_mean_size": 9.6}, "r²SCAN-D4 against ωB97M-V": {"on_each_member's_sign": {"agree": 12, "disagree": 0}, "on_each_pair's_order": {"agree": 64, "disagree": 0, "too_close_to_tell": 2}, "mean_difference": 0.0892, "mean_absolute_difference_as_percent_of_the_mean_size": 1.0, "mean_absolute_difference_in_changes_between_members_as_percent_of_their_mean_size": 9.6}, "B2GP-PLYP-D3(BJ) against ωB97M-V": {"on_each_member's_sign": {"agree": 12, "disagree": 0}, "on_each_pair's_order": {"agree": 65, "disagree": 0, "too_close_to_tell": 1}, "mean_difference": -0.0633, "mean_absolute_difference_as_percent_of_the_mean_size": 0.7, "mean_absolute_difference_in_changes_between_members_as_percent_of_their_mean_size": 7.9}, "CCSD(T) against ωB97M-V": {"on_each_member's_sign": {"agree": 12, "disagree": 0}, "on_each_pair's_order": {"agree": 64, "disagree": 0, "too_close_to_tell": 2}, "mean_difference": 0.0483, "mean_absolute_difference_as_percent_of_the_mean_size": 0.7, "mean_absolute_difference_in_changes_between_members_as_percent_of_their_mean_size": 8.4}}}, {"quantity": "the threshold at 0 K of dissociative attachment, with the electron on what remains, in eV", "methods_and_checks": ["A threshold is the least energy that an electron has to bring for the parts at rest, with no barrier or resonance calculated, and a negative one means that the step gives out energy. Single points in PySCF, in a triple-zeta basis with diffuse functions (quadruple zeta for CCSD(T)), on ωB97X-D3(BJ) structures, with a shared spin–orbit shift and, unless the value is vertical, zero-point energy. A member may never have been made. Each ion has the lowest form that any start reached. Other isomers weren't searched for, and may lie lower. Thresholds of attachment aren't checked against measurements."], "members": [{"member": "e⁻ + MgH(NH2) → Mg(NH2)⁻ + H", "ωB97M-V": 2.02, "PBE0-D3(BJ)": 1.81, "r²SCAN-D4": 1.94, "B2GP-PLYP-D3(BJ)": 1.92, "CCSD(T)": 1.9}, {"member": "e⁻ + ZnH(NH2) → Zn(NH2)⁻ + H", "ωB97M-V": 2.3, "PBE0-D3(BJ)": 2.2, "r²SCAN-D4": 2.28, "B2GP-PLYP-D3(BJ)": 2.22, "CCSD(T)": 2.27}, {"member": "e⁻ + SiH(NH2) → Si(NH2)⁻ + H", "note": "The singlet of Si(NH2)⁻ lies too close to its triplet to be sure of its spin.", "ωB97M-V": 3.32, "PBE0-D3(BJ)": 2.93, "r²SCAN-D4": 2.89, "B2GP-PLYP-D3(BJ)": 3.16, "CCSD(T)": 3.17}, {"member": "e⁻ + GeH(NH2) → Ge(NH2)⁻ + H", "ωB97M-V": 2.76, "PBE0-D3(BJ)": 2.54, "r²SCAN-D4": 2.51, "B2GP-PLYP-D3(BJ)": 2.69, "CCSD(T)": 2.72}, {"member": "e⁻ + SnH(NH2) → Sn(NH2)⁻ + H", "ωB97M-V": 2.18, "PBE0-D3(BJ)": 1.98, "r²SCAN-D4": 1.95, "B2GP-PLYP-D3(BJ)": 2.1, "CCSD(T)": 2.11}, {"member": "e⁻ + PH(NH2) → P(NH2)⁻ + H", "note": "PH(NH2) keeps 1 imaginary mode, of up to 79i cm⁻¹, which pushing the atoms that way didn't remove.", "ωB97M-V": 2.68, "PBE0-D3(BJ)": 2.64, "r²SCAN-D4": 2.67, "B2GP-PLYP-D3(BJ)": 2.66, "CCSD(T)": 2.64}, {"member": "e⁻ + AsH(NH2) → As(NH2)⁻ + H", "ωB97M-V": 2.19, "PBE0-D3(BJ)": 2.17, "r²SCAN-D4": 2.21, "B2GP-PLYP-D3(BJ)": 2.17, "CCSD(T)": 2.16}, {"member": "e⁻ + SeH(NH2) → Se(NH2)⁻ + H", "ωB97M-V": 1.46, "PBE0-D3(BJ)": 1.45, "r²SCAN-D4": 1.44, "B2GP-PLYP-D3(BJ)": 1.4, "CCSD(T)": 1.43}], "agreement": {"margin": 0.05, "all methods": {"on_each_member's_sign": {"agree": 8, "disagree": 0}, "on_each_pair's_order": {"agree": 24, "disagree": 1, "too_close_to_tell": 3}}, "PBE0-D3(BJ) against ωB97M-V": {"on_each_member's_sign": {"agree": 8, "disagree": 0}, "on_each_pair's_order": {"agree": 25, "disagree": 1, "too_close_to_tell": 2}, "mean_difference": -0.149, "mean_absolute_difference_as_percent_of_the_mean_size": 6.3, "mean_absolute_difference_in_changes_between_members_as_percent_of_their_mean_size": 23.3}, "r²SCAN-D4 against ωB97M-V": {"on_each_member's_sign": {"agree": 8, "disagree": 0}, "on_each_pair's_order": {"agree": 25, "disagree": 1, "too_close_to_tell": 2}, "mean_difference": -0.128, "mean_absolute_difference_as_percent_of_the_mean_size": 5.6, "mean_absolute_difference_in_changes_between_members_as_percent_of_their_mean_size": 27.5}, "B2GP-PLYP-D3(BJ) against ωB97M-V": {"on_each_member's_sign": {"agree": 8, "disagree": 0}, "on_each_pair's_order": {"agree": 25, "disagree": 0, "too_close_to_tell": 3}, "mean_difference": -0.0737, "mean_absolute_difference_as_percent_of_the_mean_size": 3.1, "mean_absolute_difference_in_changes_between_members_as_percent_of_their_mean_size": 7.9}, "CCSD(T) against ωB97M-V": {"on_each_member's_sign": {"agree": 8, "disagree": 0}, "on_each_pair's_order": {"agree": 27, "disagree": 0, "too_close_to_tell": 1}, "mean_difference": -0.0637, "mean_absolute_difference_as_percent_of_the_mean_size": 2.7, "mean_absolute_difference_in_changes_between_members_as_percent_of_their_mean_size": 7.7}}}]}